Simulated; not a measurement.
{"subject": "Diffusion of one Co adatom on Ta(110) with Co in a quarter of its top layer", "series": ["Adatoms on Ta(110) with Co in a quarter of its top layer, in which the adatom changes", "Co adatoms on Ta(110), with a solute in a quarter of its top layer, in which the solute changes"], "substrate": "The cell has Co₄Ta₆₀ and one adatom, in 11.37 × 11.37 Å at 109°, and is 22.4 Å high. It was cut from the bcc crystal (a = 3.281 Å in PBEsol), with close-packed rows along x, and its lowest 32 atoms are held. The added element's arrangement is a chosen model, p(2×2), and wasn't compared with others, such as mixed, clustered or misfitted ones. The clean slab was relaxed in each semilocal method, also from one random shake, which found nothing lower by over 0.02 eV. No other reconstruction was tried, whatever the real face does.", "method": {"PBEsol": "Plane-wave PAW in the DFT code, with a cutoff of 420 eV (the middle of a smooth one), 3 × 3 k-points centred on Γ, Gaussian smearing of 0.15 eV extrapolated to zero, and a dipole correction. Spin is collinear, with a free moment. Each site and saddle is converged to 0.03 eV/Å on DFT's own forces, and each saddle's DFT curvature along its path is negative or nearly zero, unless a doubt says otherwise. Forces had an SCF tolerance of 1e-6 eV an atom, which is looser than the default. Each energy had the default, and the program's search for lower electronic states. In a magnetic slab that search keeps the order of the slab's moments.", "r²SCAN+rVV10": "Converged in the same way at its own lattice constant (+0.4%), with a cutoff of 510 eV. PBEsol's points didn't give its barriers, so it had a search of its own, from those paths.", "RPBE": "Converged in the same way at its own lattice constant (+1.8%), with a cutoff of 420 eV. Its points began at PBEsol's, and it had no search of its own for other sites or paths.", "search": "The learned potential PET-OMat-S v1.0.0, corrected to this case's 60 PBEsol points, proposed the structures. From 13 unlike places it found 4 sites and traced 12 paths between sites, and 4 exchanges with one surface atom, of which DFT followed the lowest if it came within about 0.6 eV of the hops. Every energy here is DFT's, but which sites a saddle joins, and the stability of each point in other directions, rest on that corrected potential.", "left_out": "The energies have no zero-point or thermal part, and no spin–orbit coupling. The cell is neutral, and the surface has no defects but those named."}, "known_errors": ["No measurement on a strained, capped, alloyed or partly covered metal was compared. Against 87 measured barriers on flat faces, mostly of metals, r²SCAN+rVV10's median error is 26% (0.08 eV), more often too high than too low, which misses our mark of 20%. Between cases that share an adatom or a substrate and differ by over 0.1 eV, it has the right order in 169 of 186 pairs, with a mean error of 47% of the mean difference. The measurements have errors too, and those of different laboratories sometimes differ severalfold. On the 67 that all three have, the median errors are 25% in r²SCAN+rVV10, 26% in PBEsol and 19% in RPBE.", "Against 26 measured adsorption energies of metal atoms, nearly all on metals, r²SCAN+rVV10's median error is 26% (0.53 eV; always guessing the measured median gives 15%), and it binds too strongly in 21. That misses our mark of 10%.", "A harder search from other starts, begun on another potential, was made for 24 random cases of this sort. It changed none of 31 barriers by over 0.03 eV, and 2 more had a value in only one of the searches. Rearranged structures are only met by chance, and it met one over 0.1 eV below the usual search's lowest in 1 of those cases. In one its lowest site was 1.6 eV (20%) higher.", "In 15 random cases on flat metals, two more layers with a finer k-mesh and more vacuum changed barriers by a mean of 0.01 eV (2% of their mean size) and at most 0.03 eV, and adsorption energies by a mean of 0.04 eV (1% or less of their mean size) and at most 0.14 eV. In 1 case the larger cell gave no barrier. In one more the two cells' lowest sites were unlike structures, 2.8 eV apart.", "In 11 random cases on flat metals, a wider cell changed barriers by a mean of 0.01 eV (3% of their mean size) and at most 0.07 eV, and adsorption energies by a mean of 0.04 eV (1% of their mean size) and at most 0.11 eV. In one more the two cells' lowest sites were unlike structures, 1.1 eV apart."], "meanings": "An adsorption energy is from the clean slab and the free atom, and is negative where the atom binds. A barrier for hopping is the highest saddle on the lowest route that was found from the adatom's lowest site to a copy of it, less that site's energy. A structure counts as rearranged, and not as a site, if an atom of the slab has left its place, or if the adatom lies over 2 Å below where it would touch the slab from above (by covalent radii). In an exchange the adatom takes a surface atom's place, and that atom becomes the adatom. Its barrier also counts from the lowest site.", "doubts": ["Some of these results are doubtful; see the notes after them."], "energies_eV": {"barrier for hopping, in the easiest direction": {"PBEsol": 1.399, "r²SCAN+rVV10": 0.975, "RPBE": 1.019}, "barrier for exchange with a surface atom": {"PBEsol": 0.033, "RPBE": 0.024}, "adsorption energy": {"PBEsol": -5.833, "r²SCAN+rVV10": -4.683, "RPBE": -4.356}}, "not_found": ["The barrier for exchange with a surface atom isn't given in r²SCAN+rVV10. Its saddle lies 0.15 eV above the lowest site, but it begins at another site, and in r²SCAN+rVV10 the lowest way to there that was traced takes about 0.44 eV."], "agreement_between_methods": ["The barrier for hopping spans 0.424 eV among these 3 methods, or 37% of their mean size.", "The adsorption energy spans 1.477 eV among these 3 methods, or 30% of their mean size.", "Of the easiest hop and exchange, exchange is lower in PBEsol and RPBE.", "They agree on the sign of each energy that more than one of them gives."], "rates_per_second": {"about": "At 25, 100, 250 and 400 °C, for crossing one copy of that saddle from the site that its barrier counts from, by transition-state theory with no tunnelling or recrossing. Every method takes PBEsol's prefactors, which treat the adatom alone, on a held slab, as a quantum harmonic oscillator. The prefactors haven't been checked against measurements, and an error of 0.1 eV in a barrier changes a rate 49-fold at 25 °C and 5.6-fold at 400 °C.", "hopping, in the easiest direction": {"prefactor": "5.7e12, 5.7e12, 5.6e12, 5.6e12 (from vibrations of 4.3, 5.5 and 7.0 THz at the site, and 4.5 and 6.7 THz across the saddle)", "PBEsol": "1.3e-11, 7.2e-7, 1.9e-1, 1.9e2", "r²SCAN+rVV10": "1.9e-4, 3.8e-1, 2.3e3, 2.8e5", "RPBE": "3.4e-5, 9.8e-2, 8.5e2, 1.3e5", "fastest_over_slowest": "1.5e7, 5.3e5, 1.2e4, 1.5e3"}, "exchange with a surface atom": {"prefactor": "5.7e12, 5.7e12, 5.6e12, 5.6e12 (assumed to be that for hopping in the easiest direction, so these rates may be tenfold off or more)", "note": "The barrier is under 3 kT from 25 °C in PBEsol and RPBE. The motion is then no longer by separate hops, and the rate is only a scale.", "PBEsol": "1.6e12, 2.0e12, 2.7e12, 3.2e12", "RPBE": "2.3e12, 2.7e12, 3.3e12, 3.7e12", "fastest_over_slowest": "1.4, 1.3, 1.2, 1.2"}}, "routes_in_PBEsol": {"barrier for hopping, in the easiest direction": "Routes of this height span the whole plane. On the corrected potential one of them has 3 moves, of 3.6, 1.0 and 1.3 Å, and advances by (1.9, -5.4) Å.", "barrier for exchange with a surface atom": "On the corrected potential the Co atom that is pushed out ends 2.7 Å from where the adatom was."}, "sites_and_saddles_in_PBEsol": {"lowest site": {"nearest_neighbours_A": "1 Co at 2.17, 2 Ta at 2.37, 1 Ta at 2.47", "height_over_the_clean_slab's_outermost_atom_A": 0.12, "most_displaced_atom_of_the_slab": "Co, by 0.81 Å", "adatom's_Bader_charge_e": -0.75, "adatom's_Hirshfeld_moment_muB": 0.0, "change_in_the_work_function_eV": 0.09, "atoms_around_the_adatom_A": "Co 0.00 0.00 0.00; Co 1.77 -1.25 -0.21; Ta 0.15 2.37 -0.03; Ta -2.18 -0.93 -0.03; Ta -0.84 0.59 -2.25; Ta 2.04 0.52 -2.16; Ta 0.19 -2.10 -2.16; Ta -2.65 1.87 -0.12; Ta 3.06 1.90 -0.08; Ta -0.77 -3.51 -0.08; Ta 1.16 3.24 -2.33; Ta -2.67 -2.18 -2.33"}, "saddle of the hop": {"energy_over_the_lowest_site_eV": 1.399, "place": "a short bridge", "nearest_neighbours_A": "1 Ta at 2.28, 1 Ta at 2.30", "height_over_the_clean_slab's_outermost_atom_A": 1.75, "most_displaced_atom_of_the_slab": "Ta, by 0.11 Å", "adatom's_Bader_charge_e": -0.5, "adatom's_Hirshfeld_moment_muB": 0.82, "cell's_moment_muB": 0.84, "change_in_the_work_function_eV": -0.13, "adatom's_rough_share_of_the_motion_along_the_path": 0.91, "atoms_around_the_adatom_A": "Co 0.00 0.00 0.00; Ta -0.28 1.41 -1.77; Ta 0.68 -1.38 -1.72; Co -2.18 -1.34 -1.99; Ta 2.51 1.27 -1.66; Ta -3.10 1.30 -1.72; Ta -1.27 -0.07 -3.90"}, "saddle of the exchange": {"energy_over_the_lowest_site_eV": 0.033, "nearest_neighbours_A": "1 Co at 2.14, 2 Ta at 2.40, 1 Ta at 2.54, 2 Ta at 2.79", "height_over_the_clean_slab's_outermost_atom_A": -0.01, "most_displaced_atom_of_the_slab": "Co, by 1.10 Å, with its neighbours 1 Co at 2.14, 2 Ta at 2.40, 1 Ta at 2.54, 2 Ta at 2.79 Å", "adatom's_Bader_charge_e": -0.81, "adatom's_Hirshfeld_moment_muB": 0.0, "change_in_the_work_function_eV": 0.09, "adatom's_rough_share_of_the_motion_along_the_path": 0.25, "atoms_around_the_adatom_A": "Co 0.00 0.00 0.00; Co -1.75 1.24 0.00; Ta 2.30 0.69 0.07; Ta 0.11 -2.40 0.07; Ta 1.09 -0.77 -2.16; Ta 0.05 1.92 -2.02; Ta -1.80 -0.69 -2.02; Ta 1.04 3.32 0.04; Ta -2.79 -2.09 0.04; Ta 2.93 -2.07 0.00; Ta -4.05 0.54 0.07; Ta -1.87 3.63 0.07; Ta -2.84 2.00 -2.16; Ta 2.90 2.00 -2.20; Ta -0.92 -3.40 -2.20"}, "other site 1": {"energy_over_the_lowest_site_eV": 0.199, "nearest_neighbours_A": "1 Co at 2.12, 1 Ta at 2.35, 1 Ta at 2.41, 1 Ta at 2.48", "height_over_the_clean_slab's_outermost_atom_A": 0.05, "most_displaced_atom_of_the_slab": "Co, by 1.13 Å, with its neighbours 1 Co at 2.12, 1 Ta at 2.35, 1 Ta at 2.42, 1 Ta at 2.46 Å", "adatom's_Bader_charge_e": -0.81, "adatom's_Hirshfeld_moment_muB": 0.0, "change_in_the_work_function_eV": 0.09, "atoms_around_the_adatom_A": "Co 0.00 0.00 0.00; Co 0.32 2.10 0.02; Ta 1.20 -2.02 0.06; Ta -0.82 -0.35 -2.24; Ta -1.79 -1.71 0.01; Ta -2.71 0.97 -0.01; Ta 2.04 -0.32 -2.16; Ta 3.03 1.11 -0.01; Ta 1.13 2.42 -2.24; Ta -1.72 2.40 -2.15; Ta 0.11 -3.02 -2.25"}}, "in_the_other_searches": {"r²SCAN+rVV10": {"lowest site": {"place": "0.2 Å from a long bridge (the lattice's own site)", "nearest_neighbours_A": "1 Co at 2.30, 1 Ta at 2.46, 2 Ta at 2.63", "size_of_the_adatom's_moment_muB": 1.78}, "saddle of the easiest hop": {"place": "a short bridge", "nearest_neighbours_A": "1 Ta at 2.43, 1 Ta at 2.44", "size_of_the_adatom's_moment_muB": 1.87}}}, "clean_surface": {"work_function_eV": {"PBEsol": 4.5, "r²SCAN+rVV10": 4.55, "RPBE": 4.25}, "top_layer's_d_band_centre_from_the_Fermi_level_eV": {"PBEsol": {"Co": -1.0, "Ta": 1.01}}, "largest_Hirshfeld_moment_of_an_atom_muB": {"PBEsol": 0.0, "r²SCAN+rVV10": 1.37, "RPBE": 0.47}}, "free_atom": {"moment_muB": {"PBEsol": 3.0, "r²SCAN+rVV10": 3.0, "RPBE": 3.0}}, "notes_on_the_results": {"doubts": ["PBEsol converged on a lower saddle than the one given, which the search's last paths don't include, so it may have missed a lower route.", "The separate search in r²SCAN+rVV10 gave a lower barrier for hopping in the easiest direction. Its saddle isn't quite PBEsol's, so the difference may be a missed path's, and not the functional's.", "At the lowest site the atom lies at least partly within the top layer, so it is no ordinary adatom, and a hop's barrier includes its climb out.", "The methods give the adatom unlike spins at its lowest site, with 0.0 μB in PBEsol, 1.8 μB in r²SCAN+rVV10 and 0.0 μB in RPBE.", "The clean slab is magnetic in r²SCAN+rVV10 (up to 1.37 μB on an atom) and RPBE (up to 0.47 μB on an atom), but not in PBEsol. That magnetism may be an error of the functional, which its values then carry."]}, "run_times": ["r²SCAN+rVV10 relaxation of a bulk metal in the DFT code (1 atoms): 12 s on 8 vCPUs (AMD EPYC).", "r²SCAN+rVV10 relaxation of a clean slab (64 atoms): 1,860 s on 16 vCPUs (Intel Xeon).", "PBEsol relaxation of a bulk metal in the DFT code (1 atoms): 8 s on 8 vCPUs (AMD EPYC).", "PBEsol relaxation of a clean slab, 2 runs (64 atoms): 104 to 1,496 s each on 16 vCPUs (AMD EPYC, Intel Xeon).", "search for sites and paths on the learned potential PET-OMat-S v1.0.0 (65 atoms): 286 s on 8 vCPUs (AMD EPYC).", "PBEsol single points that steer the search in the DFT code, 12 runs (65 atoms): 173 to 864 s each on 16 vCPUs (AMD EPYC, Intel Xeon, Intel Xeon 6975P-C).", "search for sites and paths on the learned potential PET-OMat-S v1.0.0, corrected to the DFT points so far, 14 runs (65 atoms): 256 to 643 s each on 8 vCPUs (AMD EPYC, Intel Xeon).", "PBEsol points that settle a minimum, and its search for lower states, in the DFT code, 5 runs (65 atoms): 1,159 to 3,020 s each on 16 vCPUs (AMD EPYC, AMD EPYC 9755, Intel Xeon, Intel Xeon 6975P-C).", "PBEsol points that settle a saddle, and its search for lower states, in the DFT code, 5 runs (65 atoms): 801 to 1,936 s each on 16 vCPUs (AMD EPYC, AMD EPYC 9755, Intel Xeon).", "PBEsol single point of a clean slab, with the search for lower states, in the DFT code (64 atoms): 691 s on 16 vCPUs (Intel Xeon).", "PBEsol states of a free atom in the DFT code (1 atoms): 26 s on 8 vCPUs (AMD EPYC).", "PBEsol single points for the adatom's vibrations in the DFT code, 2 runs (65 atoms): 385 to 1,304 s each on 16 vCPUs (AMD EPYC, Intel Xeon).", "r²SCAN+rVV10 single point of a clean slab, with the search for lower states, in the DFT code (64 atoms): 1,919 s on 16 vCPUs (Intel Xeon).", "r²SCAN+rVV10 states of a free atom in the DFT code (1 atoms): 152 s on 8 vCPUs (AMD EPYC).", "r²SCAN+rVV10 points that settle a minimum, and its search for lower states, in the DFT code, 6 runs (65 atoms): 84 to 365 s each on one H100.", "r²SCAN+rVV10 points that settle a saddle, and its search for lower states, in the DFT code, 2 runs (65 atoms): 13,526 to 24,291 s each on 16 vCPUs (Intel Xeon).", "r²SCAN+rVV10 points that settle a minimum, and its search for lower states, in the DFT code (65 atoms): 15,370 s on 16 vCPUs (Intel Xeon).", "r²SCAN+rVV10 single points that steer the search in the DFT code, 11 runs (65 atoms): 58 to 88 s each on one H100.", "r²SCAN+rVV10 single points that steer the search in the DFT code (65 atoms): 876 s on 16 vCPUs (Intel Xeon).", "search for sites and paths on the learned potential PET-OMat-S v1.0.0, corrected to the DFT points so far, 2 runs (65 atoms): 326 to 390 s each on 16 vCPUs (AMD EPYC).", "r²SCAN+rVV10 points that settle a saddle, and its search for lower states, in the DFT code, 7 runs (65 atoms): 141 to 511 s each on one H100.", "RPBE relaxation of a bulk metal in the DFT code (1 atoms): 9 s on 8 vCPUs (AMD EPYC).", "RPBE relaxation of a clean slab, 2 runs (64 atoms): 143 to 2,975 s each on 16 vCPUs (Intel Xeon).", "RPBE single point of a clean slab, with the search for lower states, in the DFT code (64 atoms): 5,795 s on 16 vCPUs (AMD EPYC 9755).", "RPBE states of a free atom in the DFT code (1 atoms): 30 s on 8 vCPUs (AMD EPYC).", "RPBE points that settle a minimum, and its search for lower states, in the DFT code, 2 runs (65 atoms): 1,714 to 7,633 s each on 16 vCPUs (AMD EPYC, Intel Xeon).", "RPBE points that settle a saddle, and its search for lower states, in the DFT code, 2 runs (65 atoms): 3,066 to 4,113 s each on 16 vCPUs (AMD EPYC, Intel Xeon 6975P-C).", "PBEsol points that settle a saddle, and its search for lower states, in the DFT code (65 atoms): 49 s on one H100.", "RPBE points that settle a saddle, and its search for lower states, in the DFT code (65 atoms): 81 s on one H100.", "PBEsol points that settle a minimum, and its search for lower states, in the DFT code (65 atoms): 146 s on one H100.", "RPBE points that settle a minimum, and its search for lower states, in the DFT code (65 atoms): 151 s on one H100."]}